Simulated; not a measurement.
{"formula": "Pt4Cu3Ga", "space_group": "I4/mmm", "property": "optical response and colour of a metal", "method": {"name": "r²SCAN", "program": "dft", "known_error": "In our tests on 21 metals, its reflectance near 633 nm missed the measured one by 4 percentage points in the median, but by 19 to 28 in copper, TiN and AuAl₂, and in an earlier test by 38 in VN."}, "notes": ["The spectrum is that of independent particles, without local fields or spin–orbit coupling. The free electrons' damping isn't calculated, but taken as 0.1 eV. The transitions between bands are smeared by 0.1 eV, and their lifetimes, which would smooth peaks and dips, are left out.", "A reflectance is a flat surface's at normal incidence, and the colour is that of its mirror reflection in daylight. They and ε are means over polarisations. The film is free-standing and has that mean ε, and the sunlight is AM1.5G. The sphere is far smaller than the wavelength, and a value for a range is a mean over photon energy.", "r²SCAN puts the filled d bands of Cu too high, so any transitions from them begin too low, in a true metal by some tenths of an eV.", "The lowest plasmon is taken as the first energy at which ε₁ rises through zero with an ε₂ under 2, or under 5 if that zero is sharp."], "caution": "The crystal's structure or ground state is in some doubt; see the notes after the results.", "structure": {"cell": {"a": 3.981, "c": 13.802}, "sites": [["Pt", "8g", 0, 0.5, 0.1244], ["Cu", "2a", 0, 0, 0], ["Cu", "4e", 0, 0, 0.2493], ["Ga", "2b", 0, 0, 0.5]], "relaxed_in": "r²SCAN", "starting_structure": "a guess, made by putting other elements into another crystal's structure, and relaxing or resizing it with learned potentials"}, "values": {"unscreened_plasma_energy_of_free_electrons_eV": 5.53, "least_unscreened_plasma_energy_over_polarisations_eV": 5.4, "polarisation_of_plasmon_and_onset": "none, as they are those of the mean ε", "lowest_plasmon_eV": null, "interband_onset_eV": null, "reflectance_percent": {"450 nm": 54, "550 nm": 57, "633 nm": 57, "650 nm": 58}, "permittivity_at_633_nm": {"ε1": -3.1, "ε2": 18}, "interband_ε2": {"0.5 eV": 81, "0.75 eV": 42, "1 eV": 30, "1.25 eV": 22, "1.5 eV": 17, "2 eV": 18, "3 eV": 14, "5 eV": 5.5}, "plasmonic_quality_−ε1/ε2_at_633_nm": 0.17, "colour_CIELAB": {"L*": 80, "a*": 1, "b*": 2, "C*": 2}, "sunlight_absorbed_by_an_opaque_piece_percent": 35, "daylight_through_a_10_nm_film_percent": 25, "width_of_hyperbolic_range_eV": 0.0, "absorption_of_a_small_sphere_in_water_um2_per_um3": {"400 to 700 nm": 16, "700 to 1350 nm": 5.3}, "mean_interband_ε2_from_800_to_2500_nm": 33}, "ground_state": {"method": "r²SCAN", "program": "dft", "energy_above_hull_meV_per_atom": 0, "magnetic_order": "none"}, "notes_on_the_results": {"notes": ["The free electrons' plasma energy is 5.53 eV (5.4 across c and 5.8 along c). The mean ε₁ first rises through zero at 5.10 eV, but with an ε₂ of 5.4 that is too damped to count as a plasmon. The mean ε has no plasmon up to 24 eV.", "The mean ε₂ of the transitions between bands is already over 1 at 0.3 eV, the lowest energy that is looked at, so no onset is given.", "At 633 nm, by axis, ε is 0.18 + 20i across c and −9.6 + 14i along c. Depending on the polarisation, it reflects 54% across c and 65% along c, a contrast of 11 points.", "The absorption of a small sphere of it in water has no strong, clear peak between 0.5 and 5 eV, but rises to 70 μm² per μm³ by 5 eV. The sphere's plasmon needs ε₁ near −3.5 and a small ε₂.", "From 7.24 eV to 7.58 eV, ε₁ is negative for one polarisation and positive for another, and that is the widest of several such stretches. But to count as hyperbolic it has to be larger in size than ε₂ in both, and no such range is 0.05 eV wide. Within that stretch it comes nearest at 7.37 eV, where ε is 0.24 + 5.6i across c and −0.26 + 6.0i along c.", "The remaining notes are on the crystal's structure and ground state.", "Learned potentials relaxed some other structures of this formula and put them higher, and DFT didn't calculate them, so one may still be lower."]}, "run_times": {"this_property": ["r²SCAN single point with independent-particle optics (8 atoms, 512 k-points, 128 bands, k·p interpolation between the k-points): 95 s on 4 vCPUs (AMD EPYC)."]}}